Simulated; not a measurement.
{"formula": "TiSnTe3", "space_group": "Pnma", "property": "plasma frequency and Fermi velocity", "method": {"name": "r²SCAN+rVV10", "program": "The DFT code and BoltzTraP2 26.3.1", "known_error": "In our tests on 28 metals, its plasma frequencies missed the measured ones by 13% in the median and were mostly too high, most of all in the magnets Fe and FeSn, at 1.7 and 2.6 times the measured."}, "notes": ["BoltzTraP2 interpolated the bands from 180 irreducible k-points. The sums over the Fermi surface are at 300 K, without spin–orbit coupling. The plasma frequency is Drude's, unscreened. All electrons are taken to have one mean free path λ, which isn't calculated. Correlations that make electrons heavier are left out.", "The remaining notes are on the crystal's structure and ground state.", "The ground state's band edges weren't searched for again with spin–orbit coupling, so its gap with that may be too wide. The ground state's two gaps alone don't show whether spin–orbit coupling has inverted the bands."], "caution": "Some of these results are doubtful; see the notes after them.", "structure": {"cell": {"a": 9.984, "b": 3.991, "c": 15.214}, "sites": [["Ti", "4c", 0.1533, 0.25, 0.0461], ["Sn", "4c", 0.0512, 0.25, 0.6602], ["Te", "4c", 0.0163, 0.25, 0.8896], ["Te", "4c", 0.1749, 0.25, 0.4828], ["Te", "4c", 0.2567, 0.25, 0.2171]], "relaxed_in": "r²SCAN+rVV10", "starting_structure": "a calculated one from the Alexandria database"}, "values": {"plasma_frequency_eV": 0.45, "rms_fermi_velocity_1e5_m_per_s": 1.66, "resistivity_times_mean_free_path_1e-16_ohm_m2": 438, "lowest_plasma_frequency_eV": 0.22, "highest_plasma_frequency_eV": 0.61, "resistivity_times_mean_free_path_along_best_axis_1e-16_ohm_m2": 265, "resistivity_times_mean_free_path_along_worst_axis_1e-16_ohm_m2": null}, "ground_state": {"method": "r²SCAN+rVV10", "program": "dft", "energy_above_hull_meV_per_atom": 40, "magnetic_order": "none"}, "notes_on_the_results": {"notes": ["The plasma frequency is 0.61 eV along b, 0.44 along a and 0.22 along c, with a root mean square of 0.45. On their own k-mesh, these sums have 0.087 states per eV and atom at the Fermi level.", "The resistivity times λ is 265 × 10⁻¹⁶ Ω m² along b, 435 along a and 1300 along c, with a harmonic mean of 438. A product of over 999 isn't given as a value, since it is only rough, and the k-mesh's noise can make it far too low.", "In this method it has few carriers, whose number rests on a slight overlap of the bands, so these figures are only rough.", "The remaining notes are on the crystal's structure and ground state.", "The ground state's bands, in r²SCAN+rVV10, touch or overlap only slightly, and that functional can close a real gap."]}, "run_times": {"this_property": ["r²SCAN+rVV10 single point with band energies, 5 runs (20 atoms, 72 k-points): from 27 s (bands at 36 k-points) to 3.7 min (bands at 320 k-points) on 16 vCPUs (Intel Xeon), summing to 9.2 min.", "BoltzTraP2, band interpolation and Boltzmann transport, 3 runs (20 atoms, 9 bands): from 2 s (36 irreducible k-points) to 4 s (180 irreducible k-points) on 4 vCPUs (AMD EPYC), summing to 8 s.", "Together these used 2.5 vCPU-hours."]}}